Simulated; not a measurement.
{"formula": "Ti8Al", "space_group": "I4/mmm", "property": "surface energy and work function", "of": {"face": "(1 0 1)", "termination": "half a plane of Ti2Al, with 3 Ti at 1.21 Å beneath it as cut"}, "method": {"name": "r²SCAN on a slab", "program": "dft"}, "notes": ["The cut leaves half of one plane on each side, and a face that ends in a whole plane can have very different values.", "The cut breaks 37.8 Ti–Ti (2.87 to 2.93 Å) and 11.8 Ti–Al (2.87 to 2.93 Å) bonds per nm², for the two new faces together.", "The slab is bare and stoichiometric. A learned potential (PET-OMat) chose its cut and starting positions, from which r²SCAN relaxed it."], "caution": "Some of these results are doubtful; see the notes after them.", "values": {"surface_energy_J_per_m2": null, "work_function_eV": null}, "structure": {"cell": {"a": 8.779, "c": 3.995}, "sites": [["Ti", "8h", 0.3337, 0.3337, 0], ["Ti", "8i", 0.334, 0, 0], ["Al", "2a", 0, 0, 0]], "relaxed_in": "r²SCAN", "starting_structure": "a calculated one from the Alexandria database", "slab": {"atoms": 54, "thickness_A": 10.9, "surface_cell": {"a": 8.78, "b": 9.64, "gamma": 90.0}}}, "ground_state": {"method": "r²SCAN", "program": "dft", "energy_above_hull_meV_per_atom": 54, "magnetic_order": "antiferromagnetic", "kind_of_order_is_decided_in_this_method": false}, "notes_on_the_results": {"notes": ["Those differ slightly, which adds to the error of any difference between the runs, and can by itself fail a check.", "The slab, or the cell that it's set against, may not have kept the crystal's state of spins and orbitals. So its figures are unreliable, and none is given as a value.", "The remaining notes are on the crystal's structure and ground state.", "The magnetic order is undecided, since the lowest states are too close to rank with confidence. DFT often gives a metal weak moments that the real one lacks, so this one's may not be real."], "on_the_method": {"known_error": "None applies, since it gives no value."}}, "run_times": {"this_property": ["The learned potential PET-OMat, first guess at the structure, which DFT may not use (9 atoms): 11 s on 4 vCPUs (AMD EPYC).", "The learned potential PET-OMat, screening and relaxations of candidate slabs, 4 runs (at most 96 atoms): from 46 s (1 face) to 3.6 min (13 faces) on 16 vCPUs (AMD EPYC), summing to 6.2 min.", "r²SCAN relaxation in a fixed cell, 3 runs (spin-polarised, cell with vacuum): from 74 s (18 atoms, 60 k-points, 5 steps) to 10 min (54 atoms, 20 k-points, 7 steps) on 16 vCPUs (AMD EPYC), summing to 13 min.", "r²SCAN single point, 8 runs (spin-polarised): from 79 s (18 atoms, 196 k-points, cell with vacuum) to 8.8 min (54 atoms, 42 k-points, cell with vacuum) on 16 vCPUs, summing to 25 min.", "r²SCAN relaxation in a fixed cell, with its SCF unconverged (27 atoms, 36 k-points, spin-polarised, cell with vacuum): 7.9 min on 16 vCPUs (AMD EPYC).", "r²SCAN relaxation in a fixed cell (27 atoms, 36 k-points, spin-polarised, cell with vacuum, 4 steps): 30 min on 32 vCPUs (Intel Xeon).", "Together these used 30 vCPU-hours.", "These runs were for 4 cuts of its faces together."]}}